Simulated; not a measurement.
{"formula": "ZrFe", "space_group": "Cmcm", "property": "relaxed structure and formation energy", "method": {"name": "r²SCAN", "program": "dft", "known_error": "On magnetic metals in our tests, it missed measured formation enthalpies by 0.08 eV per atom and volumes by 2% on average. Its competing phases and elements may have used any of our builds. Put on one zero, their energies agreed within 0.13 meV per atom in nine of ten, but about one magnetic run in fifty ended in another state."}, "notes": ["The hull is built from a list of measured and predicted phases of these elements, in the same method. Most of those were relaxed by a learned potential and then loosely by DFT, which in a few left the potential's cell as it was.", "In our tests the cohesive energies of 22 transition metals missed by 0.4 eV per atom on average, and a compound carries its elements' errors in proportion.", "The states at the Fermi level are averaged over about 0.1 eV.", "The formation energy is relative to ω-Zr (lower in r²SCAN than its usual form) and ferromagnetic bcc Fe.", "r²SCAN puts the magnetic metals Cr, Fe and Co too low in energy beside many of their compounds, so one that has been made can seem unstable, most of all where that element is among its competing phases. In our tests, the formation energies of CoSb, Co₂P, Zr₂Co, HfCo₂, FeGe, FeSi and Cr₃Si lay about 0.1 to 0.2 eV per atom above measured ones, but those of Pt's alloys with Cr or Fe (CrPt₃, FePt, FePt₃ and Fe₃Pt) lay about as far below.", "r²SCAN can give a metal moments that are too large, or that the real one lacks, and can choose the wrong order."], "structure": {"cell": {"a": 3.447, "b": 10.409, "c": 3.906}, "sites": [["Zr", "4c", 0, 0.1462, 0.25], ["Fe", "4c", 0, 0.4286, 0.25]], "relaxed_in": "r²SCAN", "before_relaxation": {"source": "a guess, made by putting other elements into a known structure and scaling its cell", "space_group": "Cmcm", "cell": {"a": 3.259, "b": 9.908, "c": 4.089}, "sites": [["Zr", "4c", 0, 0.1391, 0.25], ["Fe", "4c", 0, 0.4183, 0.25]]}}, "values": {"formation_energy_eV_per_atom": 0.021, "energy_above_hull_meV_per_atom": 171, "cohesive_energy_eV_per_atom": 5.16, "band_gap_eV": 0.0, "states_at_fermi_level_per_eV_per_atom": 0.94, "unenhanced_sommerfeld_coefficient_mJ_per_K2_per_mol_of_atoms": 2.21, "density_g_per_cm3": 6.97, "volume_Å3_per_atom": 17.52, "magnetic_order": "antiferromagnetic", "kind_of_order_is_decided_in_this_method": true, "net_moment_μB_per_formula_unit": 0.0, "dimensions_of_bonding": 3, "is_polar": false, "nearest_neighbours_Å": {"Fe–Fe": 2.45, "Zr–Fe": 2.72}, "neighbours": {"Zr": "7 Fe (4 at 2.72, 2 at 2.85 and 1 at 2.94 Å) and 6 Zr (4 at 3.38 and 2 at 3.45 Å)", "Fe": "2 Fe at 2.45 Å (105° apart) and 7 Zr (4 at 2.72, 2 at 2.85 and 1 at 2.94 Å)"}, "lowest_mixture_of_other_formulas": [{"formula": "ZrFe2", "space_group": "Fd-3m", "share_of_atoms": 0.75, "formation_energy_eV_per_atom": -0.199, "structure_is_from": "the Materials Project"}, {"formula": "Zr", "share_of_atoms": 0.25}], "energy_above_that_mixture_meV_per_atom": 171}, "notes_on_the_results": {"notes": ["DFT reaches this structure both by itself and after a learned potential has taken the relaxation's first steps. No distortion of lower symmetry was looked for, except any that an order of spins or orbitals brings, so the crystal may be unstable against one.", "Another structure of this formula, one built by analogy with a form of ZrCo, in space group Pm-3m, lies 52 meV per atom below the crystal. That structure has a formation energy of −0.030 eV per atom and 16.2 Å³ per atom, and is listed with 2 atoms in its primitive cell. On its own mesh of k-points, that structure's gap is zero in r²SCAN."]}, "run_times": {"relaxation_and_ground_state": ["The learned potential PET-OMat, first guess at the structure, which DFT may not use (4 atoms): 8 s on 4 vCPUs (AMD EPYC).", "r²SCAN single point, 5 runs (4 atoms, spin-polarised): from 11 s (480 k-points, light settings) to 27 s (540 k-points, light settings) on 4 vCPUs, summing to 88 s.", "r²SCAN relaxation, 8 runs (spin-polarised): from 8 s (4 atoms, 540 k-points, 7 steps) to 81 s (4 atoms, 3,300 k-points, 7 steps) on 16 vCPUs, summing to 2.7 min.", "r²SCAN relaxation, 2 runs (4 atoms, 216 k-points, spin-polarised): 8 s (2 steps) and 19 s (6 steps) on 4 vCPUs (Intel Xeon).", "r²SCAN single point, 12 runs (light settings): from 4 s (4 atoms, 480 k-points) to 18 s (8 atoms, 240 k-points, spin-polarised) on 4 vCPUs, summing to 2.2 min.", "r²SCAN single point, 6 runs (8 atoms, spin-polarised): from 6 s to 11 s (both of those: 270 k-points, light settings) on 16 vCPUs, summing to 56 s.", "r²SCAN single point with band energies (8 atoms, 616 k-points, bands at 294 k-points, spin-polarised): 14 s on 16 vCPUs (AMD EPYC).", "Together these used 79 vCPU-minutes."]}}